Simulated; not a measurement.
{"formula": "Sc2GaF9", "space_group": "P-3m1", "property": "quasiparticle band gap", "method": {"name": "G₀W₀ from r²SCAN, without phonons or spin–orbit coupling, but for the values that name the coupling", "program": "dft", "known_error": "In our tests on 11 crystals to which it gave over 7 eV, G₀W₀ from r²SCAN missed the measured band gap by 0.45 eV on average and by up to 0.9, and was too wide in all five oxides and too narrow in three of four fluorides."}, "notes": ["For the gap with spin–orbit coupling, each band edge is moved as the coupling moves it in r²SCAN.", "Excitons absorb light below this gap: in our calculations on halides by 0.1 eV in a network with a narrow gap, as in PbI₂, and by 0.5 to 2.3 eV where the gap is wide or the complexes are separate, as in NaCl, LiF and Cs₂TiBr₆.", "The DFT code gives the quasiparticle levels, and our own scripts extrapolate them in plane waves and k-points and interpolate them onto a denser mesh of k-points."], "structure": {"cell": {"a": 5.568, "c": 6.831}, "sites": [["Sc", "2d", "1/3", "2/3", 0.3244], ["Ga", "1a", 0, 0, 0], ["F", "3f", 0.5, 0, 0.5], ["F", "6i", 0.1603, 0.8397, 0.1582]], "relaxed_in": "r²SCAN", "starting_structure": "a calculated one, made by putting other elements into a structure from the Materials Project or the Crystallography Open Database and relaxing it with the learned potential PET-OMat"}, "values": {"band_gap_eV": 11.69, "gap_type": "indirect, but nearly direct", "valence_top_at": "A", "conduction_bottom_at": "Γ", "least_direct_gap_eV": 11.81, "least_direct_gap_at": "Γ", "numerical_error_eV": 0.14, "quasiparticle_weight_at_valence_top": 0.79, "quasiparticle_weight_at_conduction_bottom": 0.88, "gap_between_the_same_states_in_r²SCAN_eV": 8.03, "gap_between_the_same_states_with_bare_exchange_eV": 19.6, "band_gap_with_spin_orbit_eV": 11.67, "least_direct_gap_with_spin_orbit_eV": 11.8}, "ground_state": {"method": "r²SCAN", "program": "dft", "energy_above_hull_meV_per_atom": 5, "band_gap_eV": 7.23, "magnetic_order": "none"}, "notes_on_the_results": {"notes": ["G₀W₀ changes the order of the bands at the bottom's k-point: another state there starts 0.79 eV lower in r²SCAN, but G₀W₀ lifts it further.", "On 64 k-points, with the screening and the empty bands cut off at 100 eV, G₀W₀'s gap is an unconverged 11.03 eV. Extrapolating the mesh, from 32 and 64 points, changes that by 0.00 eV. Extrapolating the basis, by runs with harder PAW files and cutoffs of up to 260 eV on a coarser mesh, and by a remainder that is fitted to higher cutoffs in small cells, changes it by +0.66 eV. The numerical error is about ±0.14 eV, mostly from the basis.", "Leaving out phonons usually makes so wide a gap wider than the real one, but G₀W₀ itself can fall short here, and the two errors then partly cancel: against measured gaps with the phonons' narrowing removed, G₀W₀ from r²SCAN was 0.3 eV too narrow in MgO and 0.9 in LiF.", "Spin–orbit coupling changes r²SCAN's gap by under 0.02 eV."]}, "run_times": {"this_property": ["G₀W₀@r²SCAN quasiparticle energies with their ground state, 4 runs (12 atoms): from 18 s (2×2×2 k-mesh, 465 bands, 100 eV screening cutoff) to 53 s (32 k-points, 465 bands, 100 eV screening cutoff) on 4 vCPUs (Intel Xeon), summing to 2.7 min.", "G₀W₀@r²SCAN quasiparticle energies with their ground state, 2 runs (12 atoms): 36 s (4×4×4 k-mesh, 465 bands, 100 eV screening cutoff) and 61 s (2×2×2 k-mesh, 1,799 bands, 260 eV screening cutoff) on 16 vCPUs (Intel Xeon).", "r²SCAN single point with band energies (12 atoms, 4×4×4 k-mesh, bands at 5 k-points): 9 s on 4 vCPUs (Intel Xeon).", "r²SCAN+SOC single point with band energies (12 atoms, 4×4×4 k-mesh, with a search for the band edges over many further k-points): 9 s on 16 vCPUs (Intel Xeon).", "Together these used 40 vCPU-minutes."]}}